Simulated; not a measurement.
{"formula": "Y4Ni3Pt", "space_group": "Pm", "property": "electric field gradients and quadrupole couplings", "method": {"name": "r²SCAN", "program": "our DFT code", "known_error": "These runs use's own PAW data, which differ from the ground state's."}, "notes": ["The gradients are for atoms at rest. Vzz is the tensor's principal value of largest size. A coupling is the size of eQVzz/h, for the isotope's tabulated quadrupole moment Q (Stone, IAEA, INDC(NDS)-0833, 2021). A site's number counts its element's sites in the structure's order.", "Spin–orbit coupling is left out, which can move the gradients at and beside Pt. In our tests it moved some heavy elements' by next to nothing, and Bi's in Bi₂Se₃ by over half.", "We haven't compared a gradient at Pt with measurement, so the known error doesn't cover it."], "caution": "Some of these results are doubtful; see the notes after them.", "structure": {"cell": {"a": 5.499, "b": 4.189, "c": 7.177, "beta": 89.97}, "sites": [["Y", "1a", 0, 0, 0], ["Y", "1a", 0.2354, 0, 0.5078], ["Y", "1b", 0.4976, 0.5, 0.1418], ["Y", "1b", 0.7301, 0.5, 0.6455], ["Ni", "1a", 0.4849, 0, 0.8588], ["Ni", "1a", 0.7277, 0, 0.3664], ["Ni", "1b", 0.25, 0.5, 0.7906], ["Pt", "1b", -0.002, 0.5, 0.2848]], "relaxed_in": "r²SCAN", "starting_structure": "a calculated one from the Open Quantum Materials Database"}, "values": {"sites": {"Y1": {"Vzz_1e21_V_per_m2": 4.01, "asymmetry": 1.0}, "Y2": {"Vzz_1e21_V_per_m2": -5.06, "asymmetry": 0.79}, "Y3": {"Vzz_1e21_V_per_m2": -4.57, "asymmetry": 0.06}, "Y4": {"Vzz_1e21_V_per_m2": -5.49, "asymmetry": 0.59}, "Ni1": {"Vzz_1e21_V_per_m2": -2.84, "asymmetry": 0.96, "isotope": "61Ni", "quadrupole_coupling_size_MHz": 11.1, "highest_NQR_line_MHz": 6.36}, "Ni2": {"Vzz_1e21_V_per_m2": 3.09, "asymmetry": 0.58, "isotope": "61Ni", "quadrupole_coupling_size_MHz": 12.1, "highest_NQR_line_MHz": 6.39}, "Ni3": {"Vzz_1e21_V_per_m2": 3.04, "asymmetry": 0.9, "isotope": "61Ni", "quadrupole_coupling_size_MHz": 11.9, "highest_NQR_line_MHz": 6.7}, "Pt": {"Vzz_1e21_V_per_m2": 16.4, "asymmetry": 0.55, "Vzz_axis": "at 86° to its shortest bond (to Ni)"}}}, "ground_state": {"method": "r²SCAN", "program": "our DFT code", "energy_above_hull_meV_per_atom": 1, "magnetic_order": "none"}, "notes_on_the_results": {"notes": ["By Löwdin's projections in our DFT code, Pt's d orbitals hold 9.05 electrons, and dxy + dx²−y² − (dxz + dyz)/2 − dz² is −0.02, with z along the axis of Vzz. These counts move charge from anions to cations, so they compare only between sites with like neighbours, and to about 0.03 electron. A positive imbalance makes Vzz more positive, but uneven p orbitals, which aren't counted, often outweigh it.", "The gradient at Pt is what is left of large parts that cancel.", "The gradient at Ni1, Ni2 and Ni3 is less sure than the known error says. In our repeats of gradients over 0.3 × 10²¹ V/m² that passed our other checks, our DFT code's and VASP's sizes differed by over a quarter at 17 of 48 sites of Ni, against 4% of the sites of most other elements.", "At Y1, Y2, Y3, Y4, Ni1, Ni2 and Ni3, a coarser mesh of k-points may change the gradient by up to a quarter, or by 0.04 × 10²¹ V/m² where it is small.", "Where the asymmetry is near 1, Vzz's sign and axis say little."]}, "run_times": {"this_property": ["Our DFT code, r²SCAN single point with electric field gradients (8 atoms, 2,340 k-points): 85 s on 16 vCPUs (Intel Xeon).", "Our DFT code, r²SCAN single point with electric field gradients on a coarser k-mesh as a check (8 atoms, 1,134 k-points): 3.1 min on 4 vCPUs (Intel Xeon).", "Our DFT code, r²SCAN single point (8 atoms, 540 k-points): 28 s on 16 vCPUs (AMD EPYC).", "Together these used 42 vCPU-minutes."]}}